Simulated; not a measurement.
{"formula": "KNa5Bi2", "space_group": "P3m1", "property": "electric field gradients and quadrupole couplings", "method": {"name": "r²SCAN+rVV10", "program": "dft", "known_error": "In our tests on 74 crystals, 83 quadrupole couplings of various elements lay typically 10% from the measured ones, and within 25% four times in five, though small ones can be far off."}, "notes": ["The gradients are for atoms at rest. Vzz is the tensor's principal value of largest size. A coupling is the size of eQVzz/h, for the isotope's tabulated quadrupole moment Q (Stone, IAEA, INDC(NDS)-0833, 2021, and for Bi arXiv:2503.19488). A site's number counts its element's sites in the structure's order. The gradients are calculated with harder PAW data than usual, which can change the gradients at elements other than Bi by about a tenth.", "Spin–orbit coupling is left out, which can move the gradients at and beside Bi. In our tests it moved some heavy elements' by next to nothing, and Bi's in Bi₂Se₃ by over half.", "The remaining notes are on the crystal's structure and ground state.", "Without spin–orbit coupling, the gap in r²SCAN+rVV10 of a compound of Pb, Bi or Po can be far wider than the real one, as it is in PbTe and Bi₂Te₃.", "With spin–orbit coupling a gap in r²SCAN+rVV10 is usually too narrow, so it needn't be nearer the real one than the gap without."], "structure": {"cell": {"a": 5.465, "c": 10.056}, "sites": [["K", "1a", 0, 0, 0], ["Na", "1a", 0, 0, 0.3355], ["Na", "1b", "1/3", "2/3", 0.4924], ["Na", "1b", "1/3", "2/3", 0.8181], ["Na", "1c", "2/3", "1/3", 0.1989], ["Na", "1c", "2/3", "1/3", 0.6474], ["Bi", "1a", 0, 0, 0.6526], ["Bi", "1b", "1/3", "2/3", 0.1748]], "relaxed_in": "r²SCAN+rVV10", "starting_structure": "a calculated one from the Open Quantum Materials Database"}, "values": {"sites": {"K": {"Vzz_1e21_V_per_m2": -0.94, "asymmetry": 0.0, "isotope": "39K", "quadrupole_coupling_size_MHz": 1.37, "highest_NQR_line_MHz": 0.683}, "Na1": {"Vzz_1e21_V_per_m2": -0.5, "asymmetry": 0.0, "isotope": "23Na", "quadrupole_coupling_size_MHz": 1.25, "highest_NQR_line_MHz": 0.623}, "Na2": {"Vzz_1e21_V_per_m2": -0.58, "asymmetry": 0.0, "isotope": "23Na", "quadrupole_coupling_size_MHz": 1.46, "highest_NQR_line_MHz": 0.729}, "Na3": {"Vzz_1e21_V_per_m2": -0.26, "asymmetry": 0.0, "isotope": "23Na", "quadrupole_coupling_size_MHz": 0.653, "highest_NQR_line_MHz": 0.327}, "Na4": {"Vzz_1e21_V_per_m2": 1.86, "asymmetry": 0.0, "isotope": "23Na", "quadrupole_coupling_size_MHz": 4.67, "highest_NQR_line_MHz": 2.34}, "Na5": {"Vzz_1e21_V_per_m2": 1.68, "asymmetry": 0.0, "isotope": "23Na", "quadrupole_coupling_size_MHz": 4.22, "highest_NQR_line_MHz": 2.11}, "Bi1": {"Vzz_1e21_V_per_m2": -4.04, "asymmetry": 0.0, "Vzz_axis": "along c (along its bonds to K and Na)", "isotope": "209Bi", "quadrupole_coupling_size_MHz": 41.2, "highest_NQR_line_MHz": 6.87}, "Bi2": {"Vzz_1e21_V_per_m2": 18.4, "asymmetry": 0.0, "Vzz_axis": "along c (towards a neighbouring Na)", "isotope": "209Bi", "quadrupole_coupling_size_MHz": 188, "highest_NQR_line_MHz": 31.3}}}, "ground_state": {"method": "r²SCAN+rVV10", "program": "dft", "energy_above_hull_meV_per_atom": 22, "magnetic_order": "none"}, "notes_on_the_results": {"notes": ["By Löwdin's projections, Bi1's p orbital along the axis of Vzz holds 1.58 electrons, and the two across it 1.56 each on average; Bi2's p orbital along the axis of Vzz holds 1.55 electrons, and the two across it 1.60 each on average. These counts move charge from anions to cations, so they compare only between sites with like neighbours, and to about 0.03 electron. In our tests an imbalance of under 0.2 electron followed the gradient poorly."]}, "run_times": {"this_property": ["r²SCAN+rVV10 single point with electric field gradients (8 atoms, 196 k-points, 800 eV cutoff): 68 s on 4 vCPUs (Intel Xeon).", "r²SCAN+rVV10 single point (8 atoms, 196 k-points): 34 s on 4 vCPUs (Intel Xeon).", "Together these used 6.8 vCPU-minutes."]}}